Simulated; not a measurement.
{"formula": "FeRhNbO6", "space_group": "P4_2nm", "property": "magnetocrystalline anisotropy and orbital moments", "method": {"name": "r²SCAN with spin–orbit coupling, by second variation with a local stand-in for r²SCAN's exchange–correlation kernel in the spins' response", "program": "dft", "known_error": "On insulators with first-row d³ or high-spin d⁵ ions in our tests, it missed the measured anisotropy by up to 0.35 meV per magnetic atom."}, "notes": ["These values belong to the calculated collinear order, which may well not be the real one, and another order would have others.", "The finest k-mesh has 1,176 points, with 213 empty bands and a smearing of 0.1 eV.", "In the calculated order, spins are parallel out to 3.05 Å, and opposed in half of the Fe–Rh pairs at 3.62 Å and in all of the Fe–Fe pairs at 4.64 Å. The real crystal's pattern can be another.", "An element's sites are numbered as they come in the structure.", "The remaining notes are on the crystal's structure and ground state.", "r²SCAN+U can choose the wrong magnetic order, or give one to a crystal that really has none."], "caution": "Some of these results are doubtful; see the notes after them.", "structure": {"cell": {"a": 4.637, "c": 9.157}, "sites": [["Fe", "2a", 0, 0, 0], ["Rh", "2a", 0, 0, 0.3327], ["Nb", "2a", 0, 0, 0.6627], ["O", "4c", 0.1971, 0.1971, 0.1688], ["O", "4c", 0.1974, 0.1974, 0.502], ["O", "4c", 0.201, 0.201, 0.8291]], "relaxed_in": "r²SCAN+U (U = 2.5 eV on Fe)", "starting_structure": "a calculated one from the Alexandria database"}, "values": {"anisotropy_constant_MJ_per_m3": null}, "ground_state": {"method": "r²SCAN+U", "program": "dft", "energy_above_hull_meV_per_atom": 88, "magnetic_order": "antiferromagnetic", "kind_of_order_is_decided_in_this_method": false}, "notes_on_the_results": {"notes": ["None of the figures below is given as a value, since r²SCAN loses the gap that the crystal has in its ground state.", "Spin–orbit coupling is added to the collinear state by second variation. In r²SCAN the spin moments within atomic spheres are Fe ±3.81, Rh ±0.40, O1 ±0.09, O2 ±0.09 μB. This calculation leaves out the U, so its moments and gap differ from the ground state's. The magnetic atoms are taken to be those of Fe and Rh.", "The spins come out lying in the plane at right angles to c. Along c they cost 1.18 meV per magnetic atom more, so K = −3.85 MJ/m³, to within about 0.27 from the k-points and their smearing.", "Orbital moments within atomic spheres, in second variation, with the spins along c and then along a, and positive where parallel to the atom's spin: Fe 0.017 and 0.016; Rh 0.061 and 0.055; O1 0.003 and 0.001; O2 0.004 and 0.001; O3 −0.004 and −0.007 μB.", "The remaining notes are on the crystal's structure and ground state.", "The magnetic order is undecided, since the lowest states are too close to rank with confidence.", "The crystal has moments on Rh, which has no U, and in our tests on such compounds so narrow a gap in r²SCAN+U was typically a seventh of HSE06's.", "The ground state leaves out spin–orbit coupling, which is strong on Rh, and can change or remove the moments, and with them the order and any gap."]}, "run_times": {"this_property": ["r²SCAN single point with force-theorem magnetic anisotropy, 2 runs (36 atoms, 147 k-points, spin-polarised): 3.6 min and 12 min (1,176-point k-mesh for the non-self-consistent bands) on 16 vCPUs (AMD EPYC).", "pymatgen, Ewald sums of magnetic dipoles: 1 s on 4 vCPUs (AMD EPYC).", "Together these used 4.2 vCPU-hours."]}}